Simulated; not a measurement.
{"formula": "CsKIrF6", "space_group": "P312", "property": "magnetic ordering temperature, exchange couplings and magnons", "method": {"name": "r²SCAN fit to collinear orders' energies, with a classical Monte Carlo", "program": "The DFT code and UppASD 6.0.2", "known_error": "On insulators in our tests, it came within a quarter of the measured ordering temperature for 8 of 17, and was mostly too high."}, "notes": ["These values belong to the calculated collinear order, which may well not be the real one, and another order would have others.", "The couplings are from the energies of collinear orders, with the relaxed crystal held. 14 runs were made, in cells of up to 36 atoms. The k-meshes have 24 to 75 points.", "The model leaves out anisotropy, which can hold a collinear order against a small gain.", "The Curie–Weiss temperature is much rougher than an ordering temperature, and can have the wrong sign where couplings compete.", "A coupling's neighbours are the number of such pairs that an atom of its first site has, on average.", "With the same couplings, quantum spins S would have mean-field and Curie–Weiss temperatures (S + 1)/S times as large as these classical ones.", "The values leave out spin–orbit coupling.", "The remaining notes are on the crystal's structure and ground state.", "With spin–orbit coupling a gap in r²SCAN is usually too narrow, so it needn't be nearer the real one than the gap without.", "The magnetic orders were compared without spin–orbit coupling, which is strong on Ir, and can change which is lowest.", "r²SCAN can choose the wrong magnetic order, or give one to a crystal that really has none."], "caution": "Some of these results are doubtful; see the notes after them.", "values": {"curie_temperature_K": null, "mean_field_temperature_K": null, "curie_weiss_temperature_K": -0.71, "model_keeps_the_order": false, "magnon_bandwidth_meV": null, "mean_spins_with_what_they_induce_μB": {"Ir": 1.0}, "chief_couplings": [{"pair": "Ir–Ir", "distance_Å": 5.91, "neighbours": 2, "J_meV": -0.06}, {"pair": "Ir–Ir", "distance_Å": 6.28, "neighbours": 6, "J_meV": -0.01}, {"pair": "Ir–Ir", "distance_Å": 8.62, "neighbours": 6, "J_meV": 0.0}]}, "structure": {"cell": {"a": 6.277, "c": 5.908}, "sites": [["Cs", "1a", 0, 0, 0], ["K", "1d", "1/3", "2/3", 0.5], ["Ir", "1f", "2/3", "1/3", 0.5], ["F", "6l", 0.4128, 0.0782, 0.6891]], "relaxed_in": "r²SCAN", "starting_structure": "a calculated one from the Alexandria database"}, "ground_state": {"method": "r²SCAN", "program": "dft", "energy_above_hull_meV_per_atom": 53, "magnetic_order": "ferromagnetic", "kind_of_order_is_decided_in_this_method": false}, "notes_on_the_results": {"notes": ["They are fitted to E = −Σ J e·e over pairs of unit vectors, so a positive J favours parallel spins. There are 4 couplings, out to 8.6 Å, which take in those of longer bonds. Of the couplings, 1 is too small to tell from none, and taken as none. The fit misses the energies by 0.00 meV per spin, where those energies span 0.16 meV per spin. One of the orders lies 0.16 meV per spin below the calculated order.", "All of one atom's couplings add up to: Ir −0.18 meV.", "Cooled in UppASD, the model ends in a spiral with a period of about 7.4 Å, 0.16 meV per spin below this order. In that state the Ir–Ir pairs at 5.91 Å that are parallel in this order have a mean cosine of −1.00, and the Ir–Ir pairs at 6.28 Å that are parallel in this order have a mean cosine of −0.50.", "In a classical Monte Carlo (UppASD) the cooled state orders at 0.27 K, against 0.56 K in mean field. Since that state isn't the collinear order that was calculated, neither of its temperatures is given as a value.", "The remaining notes are on the crystal's structure and ground state.", "The magnetic order is undecided, since the lowest states are too close to rank with confidence.", "The gap depends on the order: in r²SCAN and on the same k-points, another state, with opposed spins and no net moment, has a gap that is 0.06 eV wider.", "Without a U, the gap in r²SCAN of a compound with moments on an open d shell can be several times too narrow.", "Spin–orbit coupling takes the ground state's largest spin moment from 0.53 to 0.32 μB."]}, "run_times": {"this_property": ["r²SCAN single point, 2 runs (18 atoms, 75 k-points, spin-polarised): 37 to 39 s each on 4 vCPUs (Intel Xeon).", "r²SCAN single point, 12 runs (spin-polarised): from 12 s (18 atoms, 48 k-points) to 80 s (36 atoms, 36 k-points) on 16 vCPUs, summing to 7.9 min.", "UppASD, classical Heisenberg Monte Carlo temperature scan with the model's ground state (1 spin and 7 couplings per cell, supercells of some thousands of spins): 25 s on 16 vCPUs (AMD EPYC).", "Together these used 2.3 vCPU-hours."]}}